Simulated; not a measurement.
{"formula": "InGa3", "space_group": "Fm-3m", "property": "relaxed structure and formation energy", "method": {"name": "r²SCAN", "program": "dft", "known_error": "On alloys and other crystals with few anions or none in our tests, it missed measured formation enthalpies by 0.05 eV per atom and volumes by 1.5% on average. Its competing phases and elements may have used any of our builds. Put on one zero, their energies agreed within 0.13 meV per atom in nine of ten, but about one magnetic run in fifty ended in another state."}, "notes": ["A learned potential took the relaxation's first steps, and DFT finished it. No distortion of lower symmetry was looked for, except any that an order of spins or orbitals brings, so the crystal may be unstable against one.", "The hull is built from a list of measured and predicted phases of these elements, in the same method. Most of those were relaxed by a learned potential and then loosely by DFT, which in a few left the potential's cell as it was.", "The states at the Fermi level are averaged over about 0.1 eV.", "A label such as Ga1 counts that element's sites, in the structure's order.", "The formation energy is relative to tetragonal In and α-Ga."], "values": {"formation_energy_eV_per_atom": 0.166, "energy_above_hull_meV_per_atom": 166, "cohesive_energy_eV_per_atom": 2.56, "band_gap_eV": 0.0, "states_at_fermi_level_per_eV_per_atom": 0.38, "unenhanced_sommerfeld_coefficient_mJ_per_K2_per_mol_of_atoms": 0.89, "density_g_per_cm3": 6.61, "volume_Å3_per_atom": 20.36, "magnetic_order": "none", "dimensions_of_bonding": 3, "is_polar": false, "nearest_neighbours_Å": {"Ga–Ga": 2.98, "In–Ga": 2.98}, "neighbours": {"In": "14 Ga (8 at 2.98 and 6 at 3.44 Å)", "Ga1": "8 Ga at 2.98 Å and 6 In at 3.44 Å", "Ga2": "4 In at 2.98 Å and 4 Ga at 2.98 Å"}, "lowest_mixture_of_other_formulas": [{"formula": "Ga", "share_of_atoms": 0.75}, {"formula": "In", "share_of_atoms": 0.25}], "energy_above_that_mixture_meV_per_atom": 166}, "structure": {"cell": {"a": 6.88}, "sites": [["In", "4a", 0, 0, 0], ["Ga", "4b", 0.5, 0.5, 0.5], ["Ga", "8c", 0.25, 0.25, 0.25]], "relaxed_in": "r²SCAN", "before_relaxation": {"source": "a calculated one from the Alexandria database", "space_group": "Fm-3m", "cell": {"a": 6.98}, "sites": [["In", "4a", 0, 0, 0], ["Ga", "4b", 0.5, 0.5, 0.5], ["Ga", "8c", 0.25, 0.25, 0.25]]}}, "notes_on_the_results": {"notes": ["Another structure of this formula, one from Alexandria in space group Cmcm, lies 90 meV per atom below the crystal. That structure has a formation energy of 0.076 eV per atom and 20.3 Å³ per atom, and is listed with 8 atoms in its primitive cell. On its own mesh of k-points, that structure's gap is zero in r²SCAN.", "No moments survive from a start with parallel spins."]}, "run_times": {"relaxation_and_ground_state": ["The learned potential PET-MAD, first guess at the structure, which DFT may not use (4 atoms): 12 s on 4 vCPUs (AMD EPYC).", "r²SCAN single point, 3 runs (4 atoms): from 4 s (7×7×7 k-mesh, spin-polarised, light settings) to 6 s (5×5×5 k-mesh, spin-polarised) on 4 vCPUs (Intel Xeon), summing to 14 s.", "r²SCAN relaxation, 2 runs (4 atoms, 4 steps): 8 s (8×8×8 k-mesh) and 15 s (14×14×14 k-mesh) on 4 vCPUs (Intel Xeon).", "r²SCAN single point with band energies (4 atoms, 8×8×8 k-mesh, bands at 108 k-points): 7 s on 4 vCPUs (Intel Xeon).", "Together these used 3.7 vCPU-minutes."]}}